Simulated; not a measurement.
{"formula": "Na2Fe(PO4)F", "space_group": "Pbcn", "property": "orbital make-up of the electronic states", "method": {"name": "r²SCAN+U (U = 2.5 eV on Fe), with Löwdin's projections of the states", "program": "our DFT code", "known_error": "In our tests on eleven compounds of Cr to Ni, VASP's U, which acts on other orbitals than our DFT code's, gave the d states 1 to 9 points more of the valence edge, in one made the lowest empty state another band's, and moved the d states' centre up by up to 0.4 eV and the anion's p down by up to 0.6 in the five where those were compared, while another choice of orbitals often changes a share by 10 to 60% of itself."}, "notes": ["Our DFT code projects the states on free atoms' orbitals, made orthogonal by Löwdin's method, and our own script averages over energy, so counts and shares are approximate.", "A shell's centre is the mean energy of the middle 80% of its filled states, over all its element's atoms, and its marks are the means around their 10% and 90% points. Its count includes its share of the bonds, so a formally empty shell has one too.", "What a shell has below the lowest energy that is counted, as in the 2s bands of N, O and F, is left out, so its count can be short.", "Energies are from the valence-band top, and states are counted down to −12 eV. A shell may have gaps between its marks, so its centre is a mean and needn't be a level. Weight in a distant band can pull a mark far out, and the centre too.", "The U lowers the filled states of the shell that it acts on and raises the empty ones, so these figures depend on its size.", "The shares of the highest filled and the lowest empty state are means over any states that are degenerate with them. Those within 0.3 eV can differ, since a flatter band nearby can outweigh that state.", "The rest of the states lies in shells that aren't named, such as most elements' outer s, or in no orbital, as between the atoms. Most metals' empty p shells aren't projected on, so their neighbours' counts and shares take in part of that weight.", "The remaining notes are on the crystal's structure and ground state.", "In our tests on oxides, the gap in r²SCAN with a U missed measured ones by 0.5 eV on average, and was about as often too wide as too narrow.", "r²SCAN+U can choose the wrong magnetic order, or give one to a crystal that really has none."], "caution": "The crystal's structure or ground state is in some doubt; see the notes after the results.", "structure": {"cell": {"a": 5.166, "b": 13.868, "c": 11.82}, "sites": [["Na", "8d", 0.2353, 0.2439, 0.1721], ["Na", "8d", 0.2372, 0.3753, 0.9153], ["Fe", "8d", 0.2309, 0.4904, 0.6742], ["P", "8d", 0.2008, 0.1198, 0.9132], ["O", "8d", 0.0986, 0.1061, 0.6014], ["O", "8d", 0.1651, 0.4644, 0.3498], ["O", "8d", 0.218, 0.2832, 0.3644], ["O", "8d", 0.2338, 0.3856, 0.5401], ["F", "4c", 0, 0.1036, 0.25], ["F", "4c", 0, 0.6226, 0.25]], "relaxed_in": "r²SCAN+U (U = 2.5 eV on Fe)", "starting_structure": "a calculated one from the Materials Project"}, "values": {"filled_shells": {"Fe 3d": {"electrons_per_atom": 6.2, "centre_eV": -3.46, "lower_mark_eV": -6.5, "upper_mark_eV": -0.5}, "P 3p": {"electrons_per_atom": 1.1, "centre_eV": -6.57, "lower_mark_eV": -7.6, "upper_mark_eV": -4.2}, "O 2p": {"electrons_per_atom": 5.1, "centre_eV": -4.37, "lower_mark_eV": -7.7, "upper_mark_eV": -2.1}, "F 2p": {"electrons_per_atom": 5.8, "centre_eV": -5.06, "lower_mark_eV": -6.6, "upper_mark_eV": -3.4}}, "shares_within_0.3_eV_of_the_valence_band_top_percent": {"Fe 3d": 91, "O 2p": 7, "F 2p": 1, "the rest": 1}, "shares_within_0.3_eV_of_the_conduction_band_bottom_percent": {"Fe 3d": 90, "O 2p": 2, "F 2p": 1, "the rest": 7}, "shares_of_the_highest_filled_state_percent": {"Fe 3d": 92, "O 2p": 6, "F 2p": 1, "the rest": 1}, "shares_of_the_lowest_empty_state_percent": {"Fe 3d": 64, "O 2p": 3, "the rest": 33}, "other_spins_edge_below_the_valence_band_top_eV": 1.25, "other_spins_edge_above_the_conduction_band_bottom_eV": 0.15, "top_and_bottom_have_opposite_spins": false}, "ground_state": {"method": "r²SCAN+U", "program": "our DFT code", "energy_above_hull_meV_per_atom": 0, "magnetic_order": "ferromagnetic", "kind_of_order_is_decided_in_this_method": false}, "notes_on_the_results": {"notes": ["The remaining notes are on the crystal's structure and ground state.", "The magnetic order is undecided, since the lowest states are too close to rank with confidence.", "The electrons with a U may settle in several states, and this is the lowest that a search found in this cell."]}, "run_times": {"this_property": ["Our DFT code, r²SCAN+U single point with density of states (72 atoms, 45 k-points, 220-point k-mesh for the density of states, spin-polarised): 9.6 min on 16 vCPUs (Intel Xeon)."]}}